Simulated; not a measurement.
{"material": "amorphous SiO₂/largely crystalline HfO₂ with an oxide layer of 75% Na and 25% Ti", "family": "dipole layers between amorphous silica and largely crystalline hafnia", "design": {"dopant": "Ti", "codopant": "Na", "share": 75}, "added_cations_1e14_per_cm2": {"Na": 5.44, "Ti": 1.81}, "method": "Learned potentials made this structure. NEP89 quenched the two films, and PET-MAD relaxed them, and then, with every mass set to 25 u, melted the middle of the stack at 5000 K, held it at 3200 K for 4.5 ps, cooled it to 1400 K in 9 ps and then to 100 K, and relaxed it. r²SCAN at 500 eV (PAW, Γ point, dipole correction) then relaxed it for up to 12 steps, towards 0.12 eV/Å. Atoms tagged 0 stayed where the potentials put them, and those tagged 2 moved as one body. The undoped stacks' and crystalline oxides' values were calculated beforehand in the DFT code, with the same PAW files. A threshold shift is the vacuum step of a blank, which is the same stack with a layer of HfO₂, less this stack's.", "check_against_measurements": "This method missed its check: for six elements, differences between mean shifts were 0.32 V off, where 0.25 was allowed and predicting no change gives 0.44. That supports a large change's direction, and not its size. The other quantities are unchecked. No measured shift was compared for Na. Measured with Ti alone, in other stacks: about +0.25 V for 1 nm of its oxide (Maeng et al., Applied Physics Letters 96, 082905, 2010).", "limits": "There is no silicon channel, gate metal or fixed charge, and the layer was put at the interface by hand. The potentials have no explicit long-range electrostatics. PET-MAD's energies favour large dipoles more than r²SCAN's do, so it probably exaggerates differences between layers. The slab's free faces can set its gap. The melt's height is fixed by an assumed volume for each oxide, which the added thickness mostly repeats.", "note": "This is one small glass. Its step scatters from glass to glass by 0.6 to 1.2 V, depending on the layer, so only the mean of many is a prediction. A state's shares are as the DFT code divides it among the atoms, and another division would give other shares.", "zero_of_the_shifts": "The blank only adds HfO₂ to HfO₂, which should shift nothing, yet its vacuum step lies 0.26 ± 0.05 V from that of the stack with no layer, for an unknown cause. So the zero of these shifts is unsure by about that much, and those from the blank were mostly more negative than the measured ones.", "threshold_shift_of_all_cells_V": {"mean": -1.309, "standard_error": 0.075, "cells": 128, "mean_from_the_stack_with_no_layer": -1.045}, "r2SCAN": {"vacuum_step_hafnia_less_silica_eV": 0.577, "slab_gap_eV": 3.059, "highest_filled_state_shares": {"Si": 0.0, "O": 0.96, "Hf": 0.04, "Na": 0.0, "Ti": 0.0}, "lowest_empty_state_shares": {"Si": 0.01, "O": 0.2, "Hf": 0.01, "Na": 0.0, "Ti": 0.78}, "threshold_shift_V": -2.372, "largest_force_left_eV_per_angstrom": 0.12, "dopants": {"Na": {"effective_coordination_number": 4.28, "oxygen_bond_angstrom": 2.402, "share_of_its_oxygens_on_Si": 0.58, "share_of_its_oxygens_on_Hf": 0.58}, "Ti": {"effective_coordination_number": 4.52, "oxygen_bond_angstrom": 1.892, "share_of_its_oxygens_on_Si": 0.56, "share_of_its_oxygens_on_Hf": 0.33}}, "Si_O_Si_bridges": 43, "oxygens_on_one_Si": 10, "O_O_bonds": 0}, "structure_from_the_learned_potentials": {"cell_angstrom": [10.5, 10.5, 28.0], "elements": "Si O O Si O O Si O O O O O O O O O O O Si Si O Si O O O O Si Si O O Si O O Si Si O Si O Si Si O O O O Si Si O O O O O O O Si Si O O O Si Si Si O O Si O O O Si O O O Si O O O O Hf O O O O Hf O O O O Hf O O O O O O Hf O Hf O O Hf O O O O Hf Hf Hf Hf Hf O Hf Hf Hf Hf O Hf Hf Hf O Hf O O O O Hf O Hf O O O O O O O O O O Hf O O Hf O Hf O O Na Ti Na Na Na O O O Ti O O Na Na O O", "tags": "001001101000110110010000100110111011001001111000011011011100100101110101111211211112112222121222212212221121211121221122111221112212122211222112111111111111111", "positions_angstrom": [[9.808, 4.388, 5.915], [6.827, 3.411, 7.709], [8.562, 6.625, 11.937], [0.954, 9.727, 6.362], [6.502, 7.398, 5.366], [5.062, 6.748, 9.66], [3.042, 4.552, 9.177], [2.878, 5.903, 8.271], [8.187, 7.758, 9.666], [0.759, 0.532, 5.377], [5.803, 4.938, 5.918], [9.678, 7.114, 7.37], [5.806, 5.973, 12.092], [4.98, 9.68, 10.908], [9.866, 4.404, 7.53], [3.271, 8.472, 9.196], [2.486, 2.603, 18.59], [4.779, 7.23, 7.204], [6.358, 0.833, 6.35], [9.637, 2.642, 11.651], [8.28, 4.0, 5.521], [10.03, 7.358, 5.807], [0.396, 3.266, 5.422], [7.738, 0.859, 7.249], [6.204, 4.433, 10.099], [0.888, 8.255, 5.681], [6.811, 3.658, 6.112], [9.33, 7.263, 10.701], [2.439, 9.972, 11.435], [4.859, 0.7, 7.066], [10.432, 4.522, 9.135], [1.561, 8.693, 13.673], [5.637, 1.383, 12.386], [3.263, 0.778, 7.501], [5.848, 3.303, 9.004], [3.639, 4.89, 10.686], [3.914, 7.117, 8.547], [10.159, 9.804, 7.384], [6.811, 1.595, 11.339], [6.037, 6.415, 6.562], [4.265, 3.652, 8.528], [10.051, 1.012, 11.578], [6.222, 1.9, 9.804], [1.509, 4.06, 9.174], [5.171, 5.528, 10.697], [0.844, 1.93, 6.227], [7.196, 6.24, 7.72], [6.655, 10.052, 5.369], [10.175, 5.834, 5.24], [8.001, 2.625, 11.693], [10.164, 6.07, 9.881], [2.39, 1.992, 6.79], [9.797, 8.816, 11.196], [3.521, 9.8, 10.222], [7.415, 8.677, 5.764], [7.587, 0.053, 11.434], [9.83, 3.464, 10.219], [3.326, 0.589, 9.135], [9.21, 0.554, 7.896], [8.287, 7.394, 8.139], [9.162, 10.324, 10.95], [6.299, 2.237, 5.506], [8.869, 8.301, 5.119], [2.411, 9.902, 13.122], [10.222, 1.77, 7.427], [7.599, 5.747, 13.955], [10.439, 3.191, 12.941], [7.658, 4.351, 14.855], [7.6, 8.695, 7.406], [8.946, 0.197, 9.405], [2.43, 9.941, 7.03], [7.116, 6.704, 12.76], [9.614, 2.665, 18.907], [9.501, 1.018, 14.905], [7.509, 8.046, 17.002], [6.142, 8.974, 22.87], [6.093, 4.156, 17.588], [1.128, 10.412, 17.096], [2.643, 8.977, 22.871], [6.692, 0.13, 14.432], [9.784, 7.742, 18.508], [0.751, 2.238, 14.688], [6.242, 4.602, 15.614], [4.388, 6.571, 20.867], [4.48, 2.912, 17.08], [6.099, 7.942, 19.106], [4.386, 2.574, 22.443], [9.64, 6.535, 22.828], [0.89, 9.296, 21.058], [2.64, 3.722, 22.881], [7.894, 5.307, 17.51], [6.137, 1.281, 22.814], [6.156, 2.661, 19.012], [2.64, 10.411, 21.338], [0.882, 1.326, 20.858], [6.142, 10.412, 21.341], [4.386, 1.321, 20.858], [2.667, 5.38, 19.216], [9.641, 10.416, 21.344], [9.642, 8.979, 22.876], [9.707, 5.3, 19.247], [4.391, 9.294, 21.052], [7.89, 1.325, 20.862], [4.392, 7.828, 22.448], [0.743, 1.361, 18.571], [7.897, 1.483, 18.73], [0.887, 2.574, 22.448], [2.675, 4.052, 17.157], [6.135, 3.722, 22.871], [0.837, 6.539, 18.798], [7.938, 6.907, 18.682], [9.579, 4.084, 17.453], [7.893, 7.828, 22.449], [1.81, 0.824, 13.789], [6.138, 5.162, 21.347], [2.639, 5.163, 21.354], [4.322, 6.746, 18.724], [0.883, 5.244, 17.193], [0.891, 7.83, 22.453], [9.638, 1.283, 22.819], [5.969, 5.425, 19.192], [2.421, 7.874, 18.591], [7.586, 0.285, 17.04], [9.64, 5.165, 21.354], [7.893, 6.574, 20.866], [2.821, 9.53, 17.548], [0.451, 2.529, 16.784], [6.17, 0.15, 19.228], [7.891, 4.048, 21.061], [7.894, 9.296, 21.056], [2.245, 3.536, 15.208], [2.64, 6.535, 22.824], [9.59, 0.188, 19.163], [2.636, 1.28, 22.809], [0.889, 4.049, 21.066], [6.143, 6.532, 22.819], [6.121, 9.334, 17.634], [7.377, 2.828, 14.316], [4.385, 4.045, 21.056], [7.888, 2.576, 22.448], [9.637, 3.725, 22.88], [4.387, 1.62, 18.713], [2.698, 0.137, 19.205], [0.886, 6.576, 20.87], [4.806, 2.718, 14.589], [5.709, 9.989, 12.937], [5.797, 6.862, 15.579], [9.5, 9.444, 17.196], [6.489, 9.777, 9.279], [4.451, 0.218, 17.249], [4.468, 8.184, 17.101], [4.262, 5.423, 17.185], [7.791, 1.314, 15.37], [9.218, 4.364, 15.374], [6.647, 8.198, 13.108], [10.088, 9.575, 13.873], [0.234, 5.456, 14.121], [7.812, 2.764, 17.012], [4.042, 9.838, 13.554]]}, "structure_after_r2SCAN": {"cell_angstrom": [10.5, 10.5, 28.0], "elements": "Si O O Si O O Si O O O O O O O O O O O Si Si O Si O O O O Si Si O O Si O O Si Si O Si O Si Si O O O O Si Si O O O O O O O Si Si O O O Si Si Si O O Si O O O Si O O O Si O O O O Hf O O O O Hf O O O O Hf O O O O O O Hf O Hf O O Hf O O O O Hf Hf Hf Hf Hf O Hf Hf Hf Hf O Hf Hf Hf O Hf O O O O Hf O Hf O O O O O O O O O O Hf O O Hf O Hf O O Na Ti Na Na Na O O O Ti O O Na Na O O", "tags": "001001101000110110010000100110111011001001111000011011011100100101110101111211211112112222121222212212221121211121221122111221112212122211222112111111111111111", "positions_angstrom": [[9.808, 4.388, 5.915], [6.827, 3.411, 7.709], [8.451, 6.498, 11.905], [0.954, 9.727, 6.362], [6.502, 7.398, 5.366], [5.04, 6.737, 9.665], [3.022, 4.541, 9.157], [2.878, 5.903, 8.271], [8.157, 7.717, 9.667], [0.759, 0.532, 5.377], [5.803, 4.938, 5.918], [9.678, 7.114, 7.37], [5.687, 5.92, 12.101], [4.907, 9.616, 10.802], [9.866, 4.404, 7.53], [3.22, 8.459, 9.12], [2.092, 2.255, 18.399], [4.779, 7.23, 7.204], [6.358, 0.833, 6.35], [9.544, 2.585, 11.541], [8.28, 4.0, 5.521], [10.03, 7.358, 5.807], [0.396, 3.266, 5.422], [7.738, 0.859, 7.249], [6.175, 4.417, 10.091], [0.888, 8.255, 5.681], [6.811, 3.658, 6.112], [9.264, 7.195, 10.736], [2.327, 9.862, 11.326], [4.859, 0.7, 7.066], [10.414, 4.509, 9.127], [1.544, 8.495, 13.578], [5.478, 1.324, 12.22], [3.263, 0.778, 7.501], [5.835, 3.289, 8.992], [3.596, 4.868, 10.664], [3.914, 7.117, 8.547], [10.159, 9.804, 7.384], [6.714, 1.542, 11.266], [6.037, 6.415, 6.562], [4.265, 3.652, 8.528], [9.98, 0.968, 11.493], [6.165, 1.855, 9.714], [1.491, 4.049, 9.137], [5.12, 5.496, 10.688], [0.844, 1.93, 6.227], [7.196, 6.24, 7.72], [6.655, 10.052, 5.369], [10.175, 5.834, 5.24], [7.918, 2.575, 11.528], [10.131, 6.035, 9.885], [2.39, 1.992, 6.79], [9.708, 8.75, 11.228], [3.445, 9.764, 10.156], [7.415, 8.677, 5.764], [7.497, 0.004, 11.367], [9.789, 3.403, 10.126], [3.284, 0.589, 9.122], [9.21, 0.554, 7.896], [8.287, 7.394, 8.139], [9.083, 10.258, 10.94], [6.299, 2.237, 5.506], [8.869, 8.301, 5.119], [2.311, 9.752, 13.01], [10.222, 1.77, 7.427], [7.363, 5.693, 13.97], [10.324, 3.133, 12.823], [7.364, 4.163, 14.642], [7.6, 8.695, 7.406], [8.901, 0.103, 9.372], [2.43, 9.941, 7.03], [7.019, 6.647, 12.738], [9.204, 2.307, 18.559], [9.266, 0.88, 14.689], [7.033, 7.704, 16.659], [5.679, 8.613, 22.519], [5.63, 3.85, 17.255], [0.661, 10.104, 16.706], [2.181, 8.616, 22.521], [6.432, 0.014, 14.241], [9.286, 7.419, 18.205], [0.526, 2.068, 14.486], [5.85, 4.264, 15.26], [3.926, 6.21, 20.516], [4.001, 2.608, 16.782], [5.618, 7.644, 18.753], [3.924, 2.212, 22.093], [9.177, 6.174, 22.478], [0.428, 8.935, 20.708], [2.178, 3.361, 22.53], [7.453, 4.969, 17.185], [5.675, 0.919, 22.464], [5.735, 2.339, 18.64], [2.178, 10.05, 20.987], [0.42, 0.964, 20.508], [5.68, 10.05, 20.991], [3.924, 0.96, 20.507], [2.204, 5.034, 18.845], [9.179, 10.054, 20.994], [9.179, 8.618, 22.525], [9.29, 4.964, 18.91], [3.929, 8.933, 20.702], [7.428, 0.963, 20.511], [3.929, 7.466, 22.097], [0.336, 1.011, 18.279], [7.473, 1.148, 18.411], [0.425, 2.212, 22.098], [2.217, 3.742, 16.989], [5.672, 3.361, 22.52], [0.372, 6.285, 18.468], [7.434, 6.58, 18.344], [9.193, 3.804, 17.188], [7.43, 7.466, 22.098], [1.646, 0.643, 13.652], [5.676, 4.801, 20.997], [2.176, 4.802, 21.003], [3.87, 6.452, 18.381], [0.453, 5.038, 16.843], [0.428, 7.468, 22.103], [9.176, 0.922, 22.468], [5.534, 5.121, 18.847], [1.972, 7.552, 18.206], [7.198, -0.015, 16.73], [9.178, 4.804, 21.004], [7.431, 6.212, 20.516], [2.368, 9.209, 17.143], [0.265, 2.358, 16.571], [5.706, -0.179, 18.869], [7.428, 3.686, 20.71], [7.432, 8.935, 20.705], [1.912, 3.444, 14.929], [2.178, 6.173, 22.474], [9.162, -0.154, 18.83], [2.174, 0.919, 22.458], [0.427, 3.688, 20.716], [5.681, 6.17, 22.468], [5.671, 9.026, 17.259], [7.187, 2.652, 14.014], [3.923, 3.683, 20.705], [7.426, 2.215, 22.098], [9.175, 3.363, 22.53], [3.965, 1.271, 18.383], [2.233, -0.24, 18.831], [0.424, 6.215, 20.52], [4.407, 2.469, 14.33], [5.585, 9.884, 12.772], [5.171, 6.462, 15.25], [9.009, 9.115, 16.912], [6.484, 9.698, 9.277], [3.992, -0.092, 16.875], [4.02, 7.869, 16.734], [3.853, 5.121, 16.864], [7.551, 1.187, 15.143], [8.928, 4.12, 15.146], [6.59, 8.166, 12.933], [10.16, 9.411, 14.089], [0.346, 5.206, 14.435], [7.448, 2.464, 16.682], [3.924, 9.725, 13.416]]}, "run_times": ["melt and quench of 2 cells with the learned potential PET-MAD, 64 runs (159 atoms): 2,550 to 6,234 s each on 4 vCPUs (AMD EPYC, Intel Xeon).", "r²SCAN relaxation, 128 runs (159 atoms): 99 to 938 s each on 16 vCPUs (AMD EPYC, Intel Xeon).", "HSE06 single point, 4 runs (159 atoms): 542 to 815 s each on 16 vCPUs (AMD EPYC, Intel Xeon)."]}